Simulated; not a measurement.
{"formula": "C12H10CdN2O8", "space_group": "P2/c", "property": "point defect", "of": {"defect": "H vacancy", "site": ["H", "4g", 0.3853, 0.2082, 0.8222]}, "method": {"name": "r²SCAN+rVV10 supercell at one k-point, searched from several starting structures in PBEsol, corrected for its size, and set against HSE06's band edges", "program": "VASP 6.6.1, with our DFT code for the band edges and the permittivity, and pydefect 0.10.1 for the correction"}, "notes": ["Only the nearest neighbours are listed, so longer bonds may be left out.", "The remaining notes are on the crystal's structure and ground state.", "The gap in r²SCAN+rVV10 is typically 20 to 30% too narrow, by our tests."], "caution": "Some of these results are doubtful; see the notes after them.", "structure": {"cell": {"a": 8.299, "b": 7.274, "c": 10.585, "beta": 93.49}, "sites": [["N", "4g", 0.3508, 0.131, 0.1302], ["H", "4g", 0.0816, 0.2535, 0.5337], ["H", "4g", 0.1197, 0.1005, 0.6403], ["H", "4g", 0.2014, 0.071, 0.9725], ["H", "4g", 0.3559, 0.3565, 0.5916], ["H", "4g", 0.3853, 0.2082, 0.8222], ["Cd", "2e", 0, 0.5786, 0.25], ["C", "4g", 0.2555, 0.3874, 0.3465], ["C", "4g", 0.3155, 0.1327, 0.0033], ["C", "4g", 0.4042, 0.2921, 0.3996], ["C", "4g", 0.4191, 0.2116, 0.9226], ["C", "4g", 0.4377, 0.2908, 0.5297], ["C", "4g", 0.488, 0.2137, 0.1806], ["O", "4g", 0.0405, 0.1951, 0.6095], ["O", "4g", 0.1315, 0.388, 0.41], ["O", "4g", 0.253, 0.0512, 0.2042], ["O", "4g", 0.2604, 0.4717, 0.2428]], "relaxed_in": "r²SCAN+rVV10", "starting_structure": "a measured one from the Crystallography Open Database"}, "values": {"stable_charges": null, "transition_levels": null, "formation_energy_with_fermi_level_at_valence_band_top_eV": null, "formation_energy_with_fermi_level_in_mid_gap_eV": null}, "ground_state": {"method": "r²SCAN+rVV10", "program": "our DFT code", "energy_above_hull_meV_per_atom": 294, "magnetic_order": "none"}, "notes_on_the_results": {"notes": ["Charges from +3 to −1 were calculated, in a supercell of 132 atoms whose images lie 11.0 Å apart. There, at one mean-value k-point, away from Γ, VASP relaxed 13 defect structures with PBEsol, and then, with r²SCAN+rVV10, the best at each charge that the defect held. A relaxation stops, often at its first step in the second functional, once it is predicted to gain under 4 meV more in the first or 8 meV in the second, and that gain is counted. One that runs out of steps may have up to 50 meV left. The size correction (after Kumagai and Oba) uses a static permittivity of 4.0 to 4.6 by axis. Of three sites it is on the one that is lowest at a charge of +1, by 1.80 and 1.86 eV in PBEsol. Its other charges were started only there, and on another site its levels may differ. Of the five sites that H has, only three were calculated.", "The band edges are HSE06's, by our DFT code, 3.5 eV apart. Aligned by the mean electrostatic potential, HSE06's valence-band top lies 0.46 eV below r²SCAN+rVV10's, and its conduction-band bottom 0.39 eV above r²SCAN+rVV10's, whose gap is 2.68 eV with the supercell's settings. Unless it is said below, a deep level stays put while those edges move, so its depth changes by that edge's shift.", "The defect's levels aren't settled, since the perfect crystal itself may gain by the distortion that the defect sets off.", "What follows is what came out all the same, and none of it is settled. As the Fermi level rises through the gap, the defect's charge goes from 0 to −1. (0/−1) lies 1.53 eV above the valence-band top and 2.00 eV below the conduction-band bottom.", "At a charge of 0, with one unpaired electron and 53% of the atoms' spin on one O and two C, one O atom nearby moves 2.4 Å, into the empty site, and then has 1 C at 1.26 Å. At a charge of −1, one O atom nearby moves 2.3 Å, into the empty site, and then has 1 C at 1.27 Å.", "Formation energy, not settled: −0.05 eV with the Fermi level in mid-gap (0.19 eV at the valence-band top and −1.81 eV at the conduction-band bottom), with a chemical potential, counted from the element at 0 K, of −0.42 eV for H, in equilibrium with elemental C, solid (NH₄)₄(CO₃)(HCO₃)₂·H₂O from the Materials Project, solid H₂O from the Materials Project and solid NH₄HCO₃ from the Materials Project. By these energies the crystal can't form from H₂, N₂ and O₂ at 1000 K and 1 bar (−0.71 eV for H, −1.03 eV for N and −1.10 eV for O), so, of the growths that its competing phases allow, the one that needs the least of those gases is taken, whether or not it is the best. Where the energy is below zero, the defect would form until it had moved the Fermi level. These energies put the crystal 294 meV per atom above its competing phases of other formulas, so it is taken as level with them, which narrows the chemical potentials' range or fixes them.", "At a charge of 0 the defect can capture an electron from the conduction-band bottom, which frees 2.00 eV. Its luminescence isn't settled, since its levels aren't, so these numbers are only for information. The atoms then move, by 2.0 amu^½ Å in mass-weighted distance, and give 0.34 eV to phonons, so the emission peaks at 1.66 eV. Of that relaxation, 0.14 eV is the correction for the cell's size, mostly for the ions' polarisation beyond it. The motion and its forces are only those within the cell. By the forces that set off that motion, the phonons' mean energy is 113 meV, and so the Huang–Rhys factor is 3.0. That makes the band 0.46 eV wide at half its height in the cold, and 0.46 eV at 300 K. The two states' parabolas cross 2.1 eV up, which is the classical barrier to capture without light. Any error in HSE06's gap passes into these energies.", "The remaining notes are on the crystal's structure and ground state.", "Its volume ends 6% smaller than in the measured structure from which it began. The calculation leaves out thermal and zero-point expansion."], "on_the_method": {"known_error": "This sort of defect wasn't checked systematically, but donors' levels deeper than 0.1 eV were 0.4 eV from measured ones on average, and anion vacancies' 0.6 eV; formation energies were 0.5 eV off for Schottky and Frenkel pairs, nearly all in halides, and a like calculation of neutral oxygen vacancies was 0.8 eV off."}}, "run_times": {"this_property": ["Our DFT code, r²SCAN single point, 2 runs (66 atoms): 14 s (18 k-points) and 15 s (75 k-points) on 16 vCPUs (AMD EPYC).", "Our DFT code, r²SCAN single point with band energies, 4 runs (66 atoms): from 11 s (18 k-points, bands at 10 k-points) to 20 s (18 k-points, bands at 46 k-points) on 16 vCPUs, summing to 62 s.", "Our DFT code, HSE06 single point with band energies (66 atoms, 18 k-points, bands at 3 k-points): 5.5 min on 32 vCPUs (Intel Xeon).", "Our DFT code, r²SCAN DFPT Γ-point phonons, permittivity and Born charges with their ground state (66 atoms, 24 k-points, further k-points of its own for the field's response): 4.6 min on 16 vCPUs (Intel Xeon).", "pydefect, finite-size charge corrections, 14 runs: 2 to 4 s each on 4 vCPUs, summing to 35 s.", "Its runs, timed or not, include those on the perfect crystal, and any on an element, but not those behind its hull of competing phases."]}}